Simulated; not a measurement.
{"formula": "Cu4TiS4", "space_group": "I-42m", "property": "electric field gradients and quadrupole couplings", "method": {"name": "r²SCAN", "program": "dft", "known_error": "In our tests on 74 crystals, 83 quadrupole couplings of various elements lay typically 10% from the measured ones, and within 25% four times in five, though small ones can be far off."}, "notes": ["The gradients are for atoms at rest. Vzz is the tensor's principal value of largest size. A coupling is the size of eQVzz/h, for the isotope's tabulated quadrupole moment Q (Stone, IAEA, INDC(NDS)-0833, 2021). A site's number counts its element's sites in the structure's order.", "The remaining notes are on the crystal's structure and ground state.", "r²SCAN puts Cu's and Ag's filled d levels too high, so such a compound's gap is typically 0.6 to 1.1 eV too narrow, and can close."], "values": {"sites": {"Cu1": {"Vzz_1e21_V_per_m2": -0.98, "asymmetry": 0.04, "Vzz_axis": "at right angles to c", "isotope": "63Cu", "quadrupole_coupling_size_MHz": 5.2, "highest_NQR_line_MHz": 2.6}, "Cu2": {"Vzz_1e21_V_per_m2": -1.56, "asymmetry": 0.65, "Vzz_axis": "at right angles to c", "isotope": "63Cu", "quadrupole_coupling_size_MHz": 8.29, "highest_NQR_line_MHz": 4.42}, "Ti": {"Vzz_1e21_V_per_m2": 0.63, "asymmetry": 0.0, "isotope": "49Ti", "quadrupole_coupling_size_MHz": 3.77, "highest_NQR_line_MHz": 0.808}, "S": {"Vzz_1e21_V_per_m2": -1.46, "asymmetry": 0.02, "isotope": "33S", "quadrupole_coupling_size_MHz": 2.44, "highest_NQR_line_MHz": 1.22}}}, "structure": {"cell": {"a": 5.412, "c": 10.557}, "sites": [["Cu", "4c", 0, 0.5, 0], ["Cu", "4e", 0, 0, 0.2583], ["Ti", "2a", 0, 0, 0], ["S", "8i", 0.2442, 0.2442, 0.1253]], "relaxed_in": "r²SCAN", "starting_structure": "a calculated one from the Materials Project"}, "ground_state": {"method": "r²SCAN", "program": "dft", "energy_above_hull_meV_per_atom": 0, "magnetic_order": "none"}, "notes_on_the_results": {"notes": ["By Löwdin's projections, Cu1's d orbitals hold 9.75 electrons, and dxy + dx²−y² − (dxz + dyz)/2 − dz² is +0.03, with z along the axis of Vzz; Cu2's d orbitals hold 9.77 electrons, and dxy + dx²−y² − (dxz + dyz)/2 − dz² is −0.04, with z along the axis of Vzz. These counts move charge from anions to cations, so they compare only between sites with like neighbours, and to about 0.03 electron. A positive imbalance makes Vzz more positive, but uneven p orbitals, which aren't counted, often outweigh it."]}, "run_times": {"this_property": ["r²SCAN single point with electric field gradients (9 atoms, 245 k-points): 9 s on 4 vCPUs (AMD EPYC).", "r²SCAN single point (9 atoms, 245 k-points): 7 s on 4 vCPUs (AMD EPYC).", "Together these used 64 vCPU-seconds."]}}